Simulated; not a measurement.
{"formula": "Y10PdCd3", "space_group": "P6_3/mmc", "property": "a calculation that gave no result", "of": {"calculation": "a search for hops corrected by DFT", "settings": {"ion": "Y", "by": "interstitial", "directions": 1}}, "method": {"name": "a search for hops corrected by DFT, for the crystal as relaxed in r²SCAN", "program": "UPET 0.3.1, and the DFT code"}, "structure": {"cell": {"a": 9.792, "c": 9.716}, "sites": [["Y", "2a", 0, 0, 0], ["Y", "6h", 0.5437, 0.0874, 0.25], ["Y", "12k", 0.2076, 0.4152, 0.0608], ["Pd", "2c", "1/3", "2/3", 0.25], ["Cd", "6h", 0.884, 0.768, 0.25]], "relaxed_in": "r²SCAN", "starting_structure": "a calculated one from the Materials Project"}, "ground_state": {"method": "r²SCAN", "program": "dft", "energy_above_hull_meV_per_atom": 0, "magnetic_order": "none"}, "notes_on_the_results": {"notes": ["No barrier is given for interstitial Y, since DFT moves the atoms at the two ends of one hop by over a third of its length in all, so one end may have slid into the other. The search ran in the learned potential PET-OMat, in a supercell of 84 atoms that repeats every 13.8 Å, with the crystal's lattice held. The interstitial is neutral, since the crystal is a metal. As the potential relaxes it in this supercell, without DFT, the interstitial can rest in several forms. Form A is at (0.11, 0.29, 0.25), with 2 Cd at 2.84 to 3.02 Å, 3 Y at 2.92 to 3.21 Å and 1 Pd at 3.07 Å. Form B, which is 0.14 eV higher, is a pair of Y atoms 2.87 Å apart that share one Y2 site. Form C, which is 0.15 eV higher, is at (0.57, 0.15, 0.07), with 3 Y at 2.87 to 3.02 Å, 1 Pd at 3.37 Å and 2 Cd at 3.45 to 3.48 Å. In r²SCAN, form A is the lowest, and form B is 0.02 eV higher and form C is 0.02 eV higher. Energies are counted from the interstitial's lowest form, and the potential's values, in the same supercell, are in brackets. Those values, all of the potential's other figures below and the lengths of the hops come from structures that the potential relaxed and DFT didn't. The interstitial's hops calculated in r²SCAN are one from form A to form B, in which 3 atoms move together, by 3.00, 2.15 and 1.81 Å, with its saddle at 0.00 eV (0.22); one from form B to form B, in which 2 atoms move together, by 1.01 and 1.01 Å, at 0.00 eV (0.21). The potential's own energies, on structures that it relaxed and DFT didn't, give 0.22 eV in this supercell. Taken as they stand, DFT's give a path along c at 0.02 eV. That figure fails a check, so it may be far off, and doesn't count as a value. As the potential relaxes it, form A has equivalent places 0.7 Å apart, which the search counts as one. No saddle was sought for the step between them, so if the path needs that step, the barrier may be higher. DFT starts each form from the potential's structure, and can relax it into another, so two forms with one energy in DFT may have become the same. Within one search, any second potential only recalculates the energies, with no atom moved, and its figures aren't given here."]}, "run_times": {"this_calculation": ["The learned potential PET-MAD, relaxations and nudged elastic bands for an interstitial's hops, then single points of the smaller cell in PET-OMat (85 atoms, at least 35 paths, minima and saddles relaxed again with 169 atoms): 75 min on 16 vCPUs (AMD EPYC).", "The learned potential PET-OMat, relaxations and nudged elastic bands for an interstitial's hops, then single points of the smaller cell in PET-MAD (85 atoms, at least 22 paths, minima and saddles relaxed again with 169 atoms): 28 min on 16 vCPUs (AMD EPYC).", "The learned potential PET-OMat, finite-difference Hessian to precondition DFT's steps, 5 runs (85 atoms): 42 to 47 s each on 4 vCPUs (Intel Xeon), summing to 3.8 min.", "r²SCAN single point, 10 runs (85 atoms, 3×3×3 k-mesh): 3.5 to 7.3 min each on 16 vCPUs, summing to 56 min.", "Together these used 43 vCPU-hours."]}}